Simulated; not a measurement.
{"formula": "PbO", "space_group": "Pnma", "property": "orbital make-up of the electronic states", "method": {"name": "r²SCAN+rVV10, with Löwdin's projections of the states", "program": "our DFT code", "known_error": "In our tests on 61 crystals, our DFT code and VASP agreed within 0.05 eV on a centre and 1 point on a share nine times in ten, but another choice of orbitals often changes a share by 10 to 60% of itself, and typically moves a centre by 0.1 eV, or by 0.3 for an early metal's d and 0.7 for a metal's p."}, "notes": ["Our DFT code projects the states on free atoms' orbitals, made orthogonal by Löwdin's method, and our own script averages over energy, so counts and shares are approximate.", "A shell's centre is the mean energy of the middle 80% of its filled states, over all its element's atoms, and its marks are the means around their 10% and 90% points. Its count includes its share of the bonds, so a formally empty shell has one too.", "What a shell has below the lowest energy that is counted, as in the 2s bands of N, O and F, is left out, so its count can be short.", "Energies are from the valence-band top, and states are counted down to −12 eV, or −17 for Pb 6s. A shell may have gaps between its marks, so its centre is a mean and needn't be a level. Weight in a distant band can pull a mark far out, and the centre too.", "The shares of the highest filled and the lowest empty state are means over any states that are degenerate with them. Those within 0.3 eV can differ, since a flatter band nearby can outweigh that state.", "The rest of the states lies in shells that aren't named, such as most elements' outer s, or in no orbital, as between the atoms.", "These states are calculated without spin–orbit coupling, which would split Pb 6p.", "The remaining notes are on the crystal's structure and ground state.", "The gap in r²SCAN+rVV10 is typically 20 to 30% too narrow, by our tests.", "With spin–orbit coupling a gap in r²SCAN+rVV10 is usually too narrow, so it needn't be nearer the real one than the gap without."], "caution": "The crystal's structure or ground state is in some doubt; see the notes after the results.", "values": {"filled_shells": {"Pb 6s": {"electrons_per_atom": 1.7, "centre_eV": -5.99, "lower_mark_eV": -7.9, "upper_mark_eV": -0.8}, "Pb 6p": {"electrons_per_atom": 1.2, "centre_eV": -2.64, "lower_mark_eV": -5.6, "upper_mark_eV": -0.7}, "O 2p": {"electrons_per_atom": 4.9, "centre_eV": -2.28, "lower_mark_eV": -5.6, "upper_mark_eV": -0.7}}, "shares_within_0.3_eV_of_the_valence_band_top_percent": {"O 2p": 65, "Pb 6s": 20, "Pb 6p": 13, "the rest": 2}, "shares_within_0.3_eV_of_the_conduction_band_bottom_percent": {"Pb 6p": 69, "O 2p": 12, "Pb 6s": 1, "the rest": 18}, "shares_of_the_highest_filled_state_percent": {"O 2p": 70, "Pb 6s": 20, "Pb 6p": 9, "the rest": 2}, "shares_of_the_lowest_empty_state_percent": {"Pb 6p": 71, "O 2p": 10, "the rest": 19}}, "structure": {"cell": {"a": 12.053, "b": 3.495, "c": 3.567}, "sites": [["Pb", "4c", 0.1353, 0.25, 0.2416], ["O", "4c", 0.3175, 0.25, 0.1539]], "relaxed_in": "r²SCAN+rVV10", "starting_structure": "a calculated one from the Open Quantum Materials Database"}, "ground_state": {"method": "r²SCAN+rVV10", "program": "our DFT code", "energy_above_hull_meV_per_atom": 35, "magnetic_order": "none"}, "notes_on_the_results": {"notes": ["The remaining notes are on the crystal's structure and ground state.", "The crystal lies 35 meV per atom above another structure of this formula, a measured one (COD 9012701) in space group P4/nmm."]}, "run_times": {"this_property": ["Our DFT code, r²SCAN+rVV10 single point with density of states (8 atoms, 147 k-points, 1,280-point k-mesh for the density of states): 12 s on 16 vCPUs (AMD EPYC)."]}}